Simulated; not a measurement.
{"material": "an amorphous solid of 34.0% Si, 66.0% Te by atoms", "nominal_atomic_percent": {"Si": 34.0, "Te": 66.0}, "how_its_cells_were_made": "A learned potential (a NEP) cooled 6 melts of about 100 atoms (starting temperature 1200 K) at 0.7 K/ps, under 0.3 GPa, and another, PET-MAD, annealed them. VASP, in r²SCAN+rVV10 without spin, then relaxed each glass's atoms and volume at 0 K. The melts were cooled under a load, which was chosen to bring six trial glasses near their measured densities. So fast a quench leaves more disorder than a real glass has, and the composition may really crystallise or unmix.", "cell": "Number 5 of 6. One cell's values scatter about the glass's.", "atoms_in_the_cell": {"Si": 34, "Te": 66}, "structure": {"method": "A learned potential's quench, last relaxed in r²SCAN+rVV10 by our DFT code.", "cubic_cell_side_angstrom": 15.238, "positions_angstrom": {"Si": [[0.54, 11.62, 1.34], [14.23, 13.79, 10.55], [11.31, 1.27, 1.0], [10.14, 2.34, 14.48], [4.07, 11.36, 7.24], [3.54, 5.87, 13.14], [5.73, 8.51, 7.96], [11.77, 9.04, 10.6], [13.12, 6.89, 7.9], [11.83, 12.44, 1.38], [6.78, 3.94, 13.77], [14.33, 2.34, 14.39], [6.83, 1.84, 12.65], [1.46, 8.28, 14.93], [10.39, 2.0, 6.41], [4.31, 9.91, 14.93], [1.91, 0.06, 0.61], [14.98, 4.24, 6.36], [13.63, 11.4, 7.48], [5.75, 5.88, 10.89], [3.44, 1.04, 3.18], [10.95, 2.39, 3.05], [5.58, 0.45, 10.01], [4.4, 1.85, 6.77], [10.67, 9.92, 14.05], [6.42, 8.88, 5.77], [9.01, 10.26, 0.45], [5.16, 12.04, 9.21], [13.74, 5.02, 4.5], [11.45, 14.22, 8.69], [11.48, 4.48, 4.01], [13.52, 10.25, 9.57], [8.59, 7.28, 3.19], [2.78, 3.25, 5.76]], "Te": [[3.65, 12.51, 11.03], [10.84, 1.41, 8.8], [5.01, 7.28, 4.42], [3.49, 7.99, 1.14], [1.08, 6.07, 13.72], [10.4, 10.68, 2.49], [8.88, 8.59, 5.34], [4.59, 15.13, 5.15], [11.76, 13.78, 11.14], [6.37, 6.11, 8.43], [15.22, 11.52, 10.91], [13.24, 7.71, 12.18], [1.61, 2.26, 14.6], [11.37, 3.94, 12.99], [13.92, 13.94, 7.9], [8.35, 2.18, 2.97], [2.32, 10.03, 13.34], [1.05, 0.29, 2.96], [6.29, 9.87, 13.34], [10.15, 14.32, 1.68], [10.87, 6.41, 2.51], [2.52, 11.4, 2.87], [4.43, 0.38, 0.98], [8.76, 0.48, 13.53], [2.06, 12.78, 6.6], [1.05, 13.25, 14.61], [4.01, 4.09, 11.4], [13.36, 7.41, 5.44], [8.16, 0.89, 5.64], [7.54, 12.06, 14.69], [4.37, 7.86, 11.73], [14.72, 9.31, 0.88], [6.87, 10.11, 9.51], [13.66, 4.49, 8.48], [5.01, 5.19, 15.11], [10.14, 4.5, 6.17], [9.93, 12.51, 7.58], [13.61, 2.24, 11.96], [11.79, 11.49, 5.8], [9.81, 10.17, 11.67], [5.73, 11.27, 5.3], [8.58, 4.0, 0.41], [14.89, 8.13, 9.23], [7.64, 8.22, 1.02], [6.79, 13.94, 8.65], [4.69, 11.89, 1.18], [13.5, 0.26, 0.34], [12.0, 0.92, 4.84], [7.17, 2.41, 10.21], [3.62, 3.52, 3.41], [6.68, 2.98, 6.72], [3.27, 9.02, 7.77], [12.31, 11.85, 14.22], [15.16, 4.81, 2.47], [0.36, 10.64, 6.11], [13.92, 12.56, 2.84], [6.95, 5.44, 3.69], [0.67, 1.89, 6.2], [7.92, 5.54, 12.14], [5.13, 15.15, 12.43], [11.4, 7.55, 14.28], [0.54, 0.25, 11.41], [10.84, 7.65, 8.7], [1.95, 5.52, 6.45], [3.37, 1.06, 8.92], [13.24, 4.39, 0.26]]}}, "density": {"method": "The volume that VASP's r²SCAN+rVV10 gave after the learned potential's quench.", "known_error": "It was about 4% under the measured density in 32 chalcogenide glasses and films.", "g_per_cm3": 4.4}, "thermal_conductivity": {"method": "Calculated by the harmonic theory of Allen and Feldman, in r²SCAN+rVV10 without spin, by our plane-wave PAW DFT code. That relaxed the cell's atoms again at its volume, to 0.003 eV/Å, and found its force constants by perturbation theory, at 300 eV and Γ. They were interpolated to 4×4×4 wavevectors, with the long-ranged forces of the Born charges. A mode's diffusivity sums its couplings to the others by the heat flux, and we gave that sum's delta function a Gaussian's standard deviation of 0.34 meV, which is four spacings of the lower half of the modes. The modes have Bose–Einstein statistics, and the structure is frozen at every temperature. Anharmonicity, the long free paths of sound waves, any electrons' heat and a film's interfaces are left out.", "known_error": "It usually reads low, and it failed its check on changes. For about 35 chalcogenide glasses and films at room temperature, it gave a median of about 0.75 of the measured value, and 0.6 to 1.15 for eight in ten. Most bulk selenides read about 0.7, as did Ge₂Sb₂Te₅, the best-measured film, while one laboratory's films and two Te-rich glasses mostly read high. It followed the changes among bulk Ge–Ga–Se glasses, but among like tellurides it did worse than assuming none. Other temperatures are unchecked, and many such glasses soften or crystallise below 600 K.", "at_300_k_w_per_m_k": 0.12, "along_x_y_and_z_at_300_k_w_per_m_k": [0.107, 0.125, 0.13], "by_temperature_w_per_m_k": {"100 K": 0.106, "150 K": 0.113, "200 K": 0.117, "250 K": 0.119, "300 K": 0.12, "400 K": 0.122, "500 K": 0.123, "600 K": 0.123}}, "dielectric_response": {"method": "Perturbation theory in r²SCAN+rVV10 by our DFT code, on one shifted k-point, with the ions' part from the harmonic modes at Γ. One soft mode can dominate that part in a cell.", "known_error": "These weren't checked against measurements, and defect levels in a quenched cell's gap can inflate them. In 99 chalcogenide cells the electronic constant was a median 6% above that of a method in VASP, and the static one 9%.", "electronic_dielectric_constant": 8.8, "static_dielectric_constant": 11.9, "mean_born_charges_e": {"Si": 1.66, "Te": -0.85}}, "run_times": ["r²SCAN+rVV10 relaxation, perturbation theory with a field and Allen–Feldman sums in our DFT code (100 atoms): 2,340 s on 16 vCPUs (AMD EPYC)."]}